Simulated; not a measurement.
{"formula": "Mg2ZnF6", "space_group": "Pnnm", "property": "phonon spectrum", "method": {"name": "harmonic phonons by finite displacements in r²SCAN", "program": "The DFT code for the forces and phonopy 4.13 for the interpolation, with our own scripts for the force constants and sums", "known_error": "In our tests of r²SCAN on insulators without moments, the highest optical frequency at Γ, without any longitudinal shift, was typically 1.3% from the measured one (91 crystals) and the entropy at 298 K 1.2% (62), with nine in ten within about 6 and 4%, but one soft polar mode was 30% too low."}, "notes": ["The force constants are from frozen waves at 8 distinct wavevectors, on a superlattice that is at least 9 Å across.", "The LO–TO splitting is from Born charges and ε∞ found by perturbation theory with r²SCAN.", "The optical frequencies at Γ are without the shift of the longitudinal modes.", "On a superlattice under 10 Å across the displacements may be off by 5% or more, since it has few of the long waves on which they rest.", "The sums over the modes are given whether or not the crystal survives to each temperature, and leave out anharmonicity and thermal expansion.", "An instability between the calculated wavevectors could be missed, as could a weak one to a uniform strain.", "The Debye temperature is that of a Debye spectrum with the same mean frequency, and can lie far from the usual one, which rests on the sound waves.", "The dispersion's lines are in the reciprocal axes of the conventional cell, and run from Γ up to the wave that doubles the primitive cell. A point with * is interpolated, which is least sure for the lowest branches, and can make a real mode imaginary. At ζ = 0 the longitudinal modes have their shift for that direction. On a superlattice under 10 Å across, a low mode with * can be off by half or more, as one was in our test of HfVGe.", "Wavevectors q are in the reciprocal axes of the conventional cell.", "The remaining notes are on the crystal's structure and ground state.", "The gap of a halide in r²SCAN is typically 25 to 35% too narrow, by our tests."], "values": {"has_imaginary_modes": false, "highest_frequency_cm-1": 582, "optical_frequencies_at_gamma_cm-1": [90, 93, 129, 151, 156, 162, 183, 185, 189, 190, 190, 204, 215, 223, 230, 232, 272, 274, 274, 275, 284, 284, 292, 294, 296, 318, 328, 332, 337, 338, 341, 347, 353, 373, 378, 381, 385, 399, 409, 415, 427, 436, 438, 440, 460, 467, 471, 471, 471, 486, 572], "highest_longitudinal_frequency_at_gamma_cm-1": 582, "frequencies_at_zone_boundary_cm-1": {"q = (0, 0, 1/2)": [55, 55, 70, 70, 116, 116, 129, 129, 171, 171, 196, 196, 208, 208, 210, 210, 223, 223, 238, 238, 267, 267, 280, 280, 298, 298, 310, 310, 312, 312, 334, 334, 343, 343, 357, 357, 379, 379, 388, 388, 416, 416, 422, 422, 448, 448, 453, 453, 460, 460, 482, 482, 577, 577], "q = (1/2, 0, 1/2)": [66, 66, 95, 95, 124, 124, 160, 160, 173, 173, 194, 194, 202, 202, 211, 211, 223, 223, 234, 234, 252, 252, 282, 282, 286, 286, 303, 303, 321, 321, 324, 324, 343, 343, 350, 350, 370, 370, 390, 390, 403, 403, 422, 422, 435, 435, 473, 473, 476, 476, 507, 507, 522, 522], "q = (0, 1/2, 0)": [75, 75, 100, 100, 147, 147, 156, 156, 166, 166, 181, 181, 184, 184, 222, 222, 230, 230, 233, 233, 251, 251, 270, 270, 282, 282, 307, 307, 310, 310, 311, 311, 333, 333, 364, 364, 364, 364, 398, 398, 415, 415, 426, 426, 440, 440, 453, 453, 494, 494, 521, 521, 543, 543], "q = (0, 1/2, 1/2)": [79, 79, 118, 118, 153, 153, 156, 156, 157, 157, 176, 176, 178, 178, 216, 216, 237, 237, 242, 242, 257, 257, 258, 258, 278, 278, 298, 298, 305, 305, 331, 331, 346, 346, 351, 351, 370, 370, 389, 389, 422, 422, 422, 422, 432, 432, 461, 461, 490, 490, 530, 530, 535, 535], "q = (1/2, 1/2, 1/2)": [87, 87, 110, 110, 146, 146, 159, 159, 162, 162, 166, 166, 177, 177, 194, 194, 223, 223, 244, 244, 251, 251, 268, 268, 284, 284, 295, 295, 324, 324, 341, 341, 343, 343, 362, 362, 374, 374, 419, 419, 420, 420, 422, 422, 440, 440, 467, 467, 471, 471, 489, 489, 513, 513], "q = (1/2, 0, 0)": [94, 94, 105, 105, 108, 108, 151, 151, 181, 181, 183, 183, 191, 191, 208, 208, 219, 219, 239, 239, 253, 253, 289, 289, 291, 291, 298, 298, 319, 319, 329, 329, 340, 340, 353, 353, 368, 368, 399, 399, 400, 400, 414, 414, 457, 457, 463, 463, 474, 474, 485, 485, 539, 539], "q = (1/2, 1/2, 0)": [97, 97, 110, 110, 146, 146, 147, 147, 161, 161, 167, 167, 199, 199, 206, 206, 212, 212, 220, 220, 244, 244, 271, 271, 292, 292, 294, 294, 311, 311, 344, 344, 349, 349, 381, 381, 399, 399, 402, 402, 407, 407, 425, 425, 432, 432, 460, 460, 462, 462, 495, 495, 522, 522]}, "dispersion_cm-1": {"(ζ, 0, 0)": {"ζ = 0": [0, 0, 0, 90, 93, 129, 153, 156, 162, 185, 189, 190, 190, 192, 204, 215, 223, 230, 232, 272, 274, 275, 284, 284, 292, 293, 294, 296, 318, 328, 332, 337, 338, 341, 347, 354, 373, 378, 381, 399, 409, 415, 426, 427, 436, 438, 441, 460, 467, 471, 471, 486, 572, 574], "ζ = 1/4*": [57, 57, 71, 101, 109, 121, 155, 158, 170, 171, 181, 186, 188, 199, 211, 212, 214, 232, 246, 249, 259, 269, 276, 283, 291, 292, 306, 307, 314, 319, 325, 330, 339, 347, 349, 363, 367, 370, 385, 398, 410, 414, 417, 418, 443, 450, 450, 468, 470, 473, 474, 491, 548, 564], "ζ = 1/2": [94, 94, 105, 105, 108, 108, 151, 151, 181, 181, 183, 183, 191, 191, 208, 208, 219, 219, 239, 239, 253, 253, 289, 289, 291, 291, 298, 298, 319, 319, 329, 329, 340, 340, 353, 353, 368, 368, 399, 399, 400, 400, 414, 414, 457, 457, 463, 463, 474, 474, 485, 485, 539, 539]}, "(0, ζ, 0)": {"ζ = 0": [0, 0, 0, 90, 93, 129, 151, 156, 162, 183, 185, 189, 190, 198, 204, 215, 223, 230, 232, 272, 274, 274, 278, 284, 284, 292, 294, 296, 318, 328, 332, 338, 341, 347, 353, 354, 378, 380, 381, 385, 409, 415, 427, 436, 438, 440, 460, 467, 471, 471, 471, 471, 572, 582], "ζ = 1/4*": [48, 56, 88, 106, 115, 123, 131, 162, 165, 173, 183, 193, 195, 197, 200, 207, 232, 234, 241, 243, 262, 264, 277, 288, 288, 291, 296, 303, 307, 310, 316, 325, 336, 344, 346, 369, 375, 386, 391, 395, 400, 417, 418, 426, 437, 446, 454, 464, 476, 487, 493, 499, 557, 572], "ζ = 1/2": [75, 75, 100, 100, 147, 147, 156, 156, 166, 166, 181, 181, 184, 184, 222, 222, 230, 230, 233, 233, 251, 251, 270, 270, 282, 282, 307, 307, 310, 310, 311, 311, 333, 333, 364, 364, 364, 364, 398, 398, 415, 415, 426, 426, 440, 440, 453, 453, 494, 494, 521, 521, 543, 543]}, "(0, 0, ζ)": {"ζ = 0": [0, 0, 0, 90, 93, 129, 151, 156, 162, 183, 185, 189, 190, 190, 204, 223, 230, 232, 239, 272, 274, 274, 275, 284, 286, 292, 294, 296, 318, 328, 332, 337, 338, 347, 348, 353, 373, 381, 385, 399, 409, 415, 427, 435, 436, 438, 440, 460, 471, 471, 471, 486, 572, 581], "ζ = 1/4*": [30, 35, 60, 75, 105, 111, 144, 154, 175, 176, 183, 189, 198, 202, 205, 205, 230, 231, 256, 256, 257, 273, 274, 282, 287, 299, 300, 305, 317, 325, 330, 339, 340, 341, 353, 360, 368, 386, 386, 398, 403, 417, 426, 433, 439, 442, 447, 457, 465, 468, 476, 485, 574, 580], "ζ = 1/2": [55, 55, 70, 70, 116, 116, 129, 129, 171, 171, 196, 196, 208, 208, 210, 210, 223, 223, 238, 238, 267, 267, 280, 280, 298, 298, 310, 310, 312, 312, 334, 334, 343, 343, 357, 357, 379, 379, 388, 388, 416, 416, 422, 422, 448, 448, 453, 453, 460, 460, 482, 482, 577, 577]}}, "density_of_states": {"bin_width_cm-1": 40, "percent_of_modes": [0, 2, 6, 6, 11, 9, 9, 11, 10, 9, 9, 8, 5, 3, 1]}, "mean_frequency_cm-1": 302, "mean_frequency_by_element_cm-1": {"Mg": 339, "Zn": 193, "F": 308}, "debye_temperature_of_the_mean_frequency_K": 579, "widest_gap_cm-1": 0, "zero_point_energy_meV_per_atom": 56.2, "vibrational_free_energy_meV_per_atom": {"50 K": 56, "100 K": 55, "200 K": 46, "298 K": 28, "600 K": -63, "1000 K": -242}, "vibrational_entropy_J_per_K_mol_atoms": {"50 K": 1.0, "100 K": 4.4, "200 K": 13.2, "298 K": 20.7, "600 K": 36.4, "1000 K": 48.7}, "isochoric_heat_capacity_J_per_K_mol_atoms": {"50 K": 2.4, "100 K": 8.3, "200 K": 16.9, "298 K": 20.6, "600 K": 23.7, "1000 K": 24.5}, "isochoric_specific_heat_at_298_K_J_per_g_K": 0.813, "mean_on_site_force_constant_N_per_m": {"Mg": 188, "Zn": 199, "F": 121}, "rms_displacement_along_one_axis_at_298_K_Å": {"Mg": 0.084, "Zn": 0.091, "F": 0.097}, "rms_displacement_along_one_axis_at_0_K_Å": {"Mg": 0.051, "Zn": 0.044, "F": 0.06}, "rms_displacement_by_axis_at_298_K_Å": {"Mg": {"a": 0.093, "b": 0.077, "c": 0.081}, "Zn": {"a": 0.112, "b": 0.073, "c": 0.083}, "F": {"a": 0.103, "b": 0.09, "c": 0.096}}}, "structure": {"cell": {"a": 4.604, "b": 5.205, "c": 8.642}, "sites": [["Mg", "4e", 0, 0, 0.1838], ["Zn", "2c", 0, 0.5, 0], ["F", "4g", 0.2016, 0.1639, 0], ["F", "8h", 0.2352, 0.6731, 0.1721]], "relaxed_in": "r²SCAN", "starting_structure": "a calculated one from the Alexandria database"}, "ground_state": {"method": "r²SCAN", "program": "dft", "energy_above_hull_meV_per_atom": 45, "magnetic_order": "none"}, "notes_on_the_results": {"notes": ["The zone's boundary is listed only where a wave doubles the cell. The softest mode there has 47% of its kinetic energy on F, 33% on Zn and 20% on Mg, and moves the atoms mostly along a.", "The spectrum has no gap wider than 6 cm⁻¹."]}, "run_times": {"this_property": ["r²SCAN single point, 19 runs (18 atoms, 64 k-points): 10 to 21 s each on 4 vCPUs (AMD EPYC), summing to 5.2 min.", "r²SCAN single point, 55 runs (36 atoms, 32 k-points): 10 to 16 s each on 16 vCPUs (AMD EPYC), summing to 12 min.", "r²SCAN DFPT permittivity and Born charges with their ground state (18 atoms, 48 k-points, further k-points of its own for the field's response): 12 s on 16 vCPUs (AMD EPYC).", "phonopy, phonon spectrum and thermal properties from given force constants (18 atoms): 4 s on 4 vCPUs (AMD EPYC).", "phonopy, phonon density of states from given force constants (18 atoms): 3 s on 4 vCPUs (AMD EPYC).", "phonopy, phonon dispersion from given force constants (18 atoms): 2 s on 4 vCPUs (AMD EPYC).", "Together these used 3.5 vCPU-hours."]}}